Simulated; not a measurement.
{"film": "amorphous In–Zn oxide (In:Zn = 1:1)", "defect": "one N in place of an O", "series": "N atoms in place of O in amorphous In–Zn oxide (In:Zn = 1:1), from site to site", "method": "Plane-wave PAW DFT in our DFT code, at the one k-point (¼, ¼, ¼) and at the film's own fixed lattice. r²SCAN found the structures, with the middle of a smooth cutoff at 330 eV in the searches and then at 540 eV. HSE06, DD-PBE0 and HISS are single points at those structures, at 510 eV. DD-PBE0 has 1/ε∞ = 0.248 of exact exchange, by the film's calculated ε∞, and HISS is a double range-separated hybrid. An even number of electrons was relaxed without spin, and then tested for a lower magnetic state in r²SCAN, but not in the hybrids. \"HSE06, relaxed\" is no single point, but has each structure converged again in HSE06. At each charge DFT relaxed starting structures about the site. Where a first round of those gave a form of the wanted sort, with an even number of electrons, a learned potential proposed more. The lowest form of that sort was taken, which needn't be the lowest in the cell. Where hops were searched, it then settled, step by step, into any lower minimum that it reaches with its charge kept, either over less than 0.2 eV or, if that minimum is no hop away, by a way no higher than its lowest hop. The film wasn't annealed about it. At −1 it's the ion N³⁻ at the chosen O's site, or within 2.5 Å of it. At 0 that N has one hole, and at +1 it's bonded to a neighbouring O, wherever the two then lie. A lone N with two holes, or one that is bonded to several O, wasn't searched. A single hole counts as trapped if two atoms have at least 0.45 of its spin in r²SCAN, by Hirshfeld's moments. r²SCAN tends to spread a hole, and to distort the film too little about it. It may find none where a hybrid would, and the hybrids' single points may bind one too weakly. That, or a missed form, would make the correlation energy U too low. A formation energy has the Fermi level at the same method's conduction edge, counts N from ½N₂ and O from ½O₂ at rest, and has Kumagai and Oba's correction for a charge's images. A level (q/q′) is the Fermi level at which those charges' lowest forms tie. Unless they say otherwise, levels are counted from the same method's conduction edge in the perfect cell, with its atoms at rest, so a positive one is in the band. The valence edge is that cell's highest filled level, and a level under it means that the holes would rather be in the band. Two charges' forms may lie at different places, and what is calculated from both then includes the energy of that move. The edges are from a 2×2×2 mesh through Γ. Electrons that spread over more than a quarter of the atoms are the band's, and give no value. Atoms' charges and spins, lengths and harmonic wavenumbers are r²SCAN's, the last with all but the defect's own atoms held. A free energy adds the ideal gases, those atoms' modes and an O₂'s spin states, less the chosen O's three modes for each O of the film that those atoms include or replace, and no other change in the film's vibrations or edges. To see whether the glass itself had relaxed, each of r²SCAN's forms was undone and relaxed, which can miss a gain. A form one hop away wasn't, and may include one. It's the end of a hop that was recorded, and others may end lower. In, Ga and Zn count as bonded to O, F or N within 2.65, 2.35 and 2.5 Å, and to Cl within 0.35 more. Two anions are bonded within 2.1 Å, or 2.3 with Cl. A metal's count of O leaves out an added O₂. Its bond to O is broken or made if it passes that length by 0.15 Å on both sides. Coordinates are in Å from the middle of the defect's anions, or from the O that has most of a lone hole, as are a form's distances to the chosen site and to other forms. The film's change leaves out any atom that is added or taken out, with its bonds.", "film's_making": "The film is modelled by 7 cubic, periodic and stoichiometric cells of 162 atoms, with no surface and no hydrogen of their own. A learned potential cooled each from a melt, at 10 K/ps from 1,900 to 700 K, at no pressure. 5 more of this film's cells were dropped for beginning to crystallise. r²SCAN relaxed the cells to zero pressure, though a cube keeps a shear stress of about 1 GPa, and aged them: it put a vacancy (neutral, and +2) or a proton at each O, or a hydride beside each metal atom, relaxed, undid that and relaxed again, and kept any form that was over 0.04 eV lower with no O–O or metal–metal bond. A wider search can still find lower ones. A sputtered or ALD film isn't made so, and its structure may differ.", "known_errors": "At 30 sites of ten such defects in three compositions, r²SCAN's search was repeated with up to twice the starts and other random shakes. Of their 55 forms, 51 kept their energy within 0.05 eV. The other four differed by 0.3 to 0.5 eV (20 to 35% of r²SCAN's mean gap), two each way, so a search can miss a lower form. In cells four times as large, relaxed again in r²SCAN at the lower cutoff and with no new search, 55 formation energies moved by 0.13 eV, and 39 levels by 0.12 (root mean squares; both about 9% of that gap). Those of charged added O, of two holes and of two trapped electrons moved by up to 0.5. At the same structures, 16 r²SCAN levels differed in VASP by 0.04 eV, and 47 formation energies by 0.08 (root mean squares; 3 and 6% of that gap). From each method's conduction edge, 27 two-electron levels of added O, and of N, F or Cl in an O's place, lay on average 0.60 eV higher in r²SCAN than in the RPA with G₀W₀'s edge, and 0.42 higher in HSE06 (20 and 14% of G₀W₀'s gap). DD-PBE0's and HISS's differed from the RPA's by 2 and 4% of it (root mean squares).", "lab_check": "No energy or level of this defect in an amorphous film was compared with a measurement, so those and their trends with composition are unchecked. In crystals, the enthalpies of making Zn₃N₂, GaN and InN from their metals' oxides and N₂, with O₂ given off, were compared with measured ones, at 298 K and with r²SCAN's harmonic modes. HSE06's were 8% too low (0.39 eV for each N; a root mean square), which misses our bar of 0.2 eV, DD-PBE0's 8%, r²SCAN's 6% and HISS's 3%. HSE06's changes between metals were off by 22% of the measured changes, within our bar of 50%. In crystalline ZnO, the (0/−1) level's depth under the conduction edge was compared with a measured optical threshold. HSE06's was 45% too shallow (0.95 eV), which misses our bar of 0.3 eV, r²SCAN's 72%, DD-PBE0's 30% and HISS's 27%, though a threshold can overstate a level's depth. There HSE06 puts most of the neutral form's hole on N, as is observed. The level's change between oxides is unchecked. HSE06's gap of amorphous InGaZnO₄ is 21% under measured ones, and DD-PBE0's and HISS's are 8 to 9% over.", "cell": {"atoms": "In36 Zn36 O90", "side_Å": 12.68, "film's_density_g/cm³": 6.32}, "site": "cell 3, site 123 (InZn3), an O that was chosen at random, apart from its cell's others", "that_O_in_the_perfect_film": {"its_metals_(and_how_many_O_each_has)": "Zn at 1.97 Å (4 O), Zn at 1.98 Å (4 O), Zn at 2.02 Å (5 O), In at 2.21 Å (6 O)", "Bader_charge_e": -1.29, "electron's_potential_energy_over_the_mean_at_O_eV": 0.19, "atoms_within_3.5_Å_of_it_xyz": "O 0.00 0.00 0.00; Zn -0.04 -1.81 -0.78; Zn 1.47 1.26 -0.43; Zn 0.92 -0.66 1.68; In -1.22 1.47 1.11; O 0.77 2.48 1.05; O -0.66 0.22 2.79; Zn -2.82 -0.37 -0.83; O 2.62 -1.29 0.57; O -1.80 -1.80 -1.62; O 1.40 -1.88 -2.14; O -3.01 0.19 1.02; O 0.58 -2.53 1.95; O 1.07 2.36 -2.05; O -1.58 2.86 -0.49; In -0.92 2.12 -2.49; O 3.12 0.63 -1.33"}, "cell's_gap_eV": {"r²SCAN": 0.83, "HSE06": 1.87, "DD-PBE0": 2.53, "HISS": 2.76, "HSE06, relaxed": 1.94}, "calculated_static_permittivity_in_the_correction": 14.6, "charges": [{"charge": "+1", "starting_structures": "33, of which 5 shared their charge with a band, or had no bond to hold it", "it_is": "N bonded to an O", "bonds": ["O–N at 1.549 Å"], "its_anions": [{"atom": "O", "its_metals_(and_how_many_O_each_has)": "In at 2.11 Å (5 O), In at 2.25 Å (6 O), In at 2.36 Å (6 O), Zn at 2.45 Å (4 O)", "Bader_charge_e": -0.92}, {"atom": "N", "its_metals_(and_how_many_O_each_has)": "Zn at 1.91 Å (4 O), Zn at 1.93 Å (3 O), Zn at 1.95 Å (3 O)", "Bader_charge_e": -0.87}], "from_the_chosen_site_Å": 1.97, "film's_change": {"furthest_move": "Zn by 0.41 Å", "bonds_broken": "1 Zn–O"}, "atoms_within_3.5_Å_xyz": "O 0.68 -0.36 0.10; N -0.68 0.36 -0.10; Zn -1.01 0.21 1.77; Zn -1.73 -0.94 -1.09; Zn -0.23 2.12 -0.74; In 1.57 -0.68 -1.79; In 0.49 -2.51 0.73; O 1.45 1.48 -1.76; O -1.08 -1.70 1.84; O -0.33 -1.08 -2.54; In 2.31 0.47 1.59; O 0.58 0.86 2.75; O -1.27 -2.90 -0.66; O 1.80 -1.65 2.33; O 2.19 -2.60 -0.67", "its_own_atoms'_wavenumbers_cm⁻¹": [717, 656, 613, 506, 386, 296], "highest_filled_Kohn–Sham_level,_where_it's_over_the_valence_edge_and_lies_at_the_defect,_from_the_conduction_edge_eV": {"r²SCAN": -0.44, "HSE06": -1.4, "DD-PBE0": -2.07, "HISS": -2.25, "HSE06, relaxed": -1.35}, "formation_energy_eV": {"r²SCAN": 5.17, "HSE06": 5.27, "DD-PBE0": 5.57, "HISS": 5.8, "HSE06, relaxed": 5.29}, "of_which_the_images'_correction_in_r²SCAN_eV": 0.09, "to_add_for_a_free_energy_eV": {"against": "1 bar of N₂ and 0.2 bar of O₂", "100 °C": -0.03}}, {"charge": "0", "starting_structures": "8, of which 1 shared their charge with a band, or had no bond to hold it", "its_anions": [{"atom": "N", "its_metals_(and_how_many_O_each_has)": "Zn at 1.90 Å (2 O), Zn at 2.03 Å (4 O), Zn at 2.06 Å (4 O), In at 2.22 Å (5 O)", "Bader_charge_e": -1.24, "spin": 0.55}], "atoms_with_at_least_0.1_of_the_hole's_spin": [{"atom": "N", "its_metals_(and_how_many_O_each_has)": "Zn at 1.90 Å (2 O), Zn at 2.03 Å (4 O), Zn at 2.06 Å (4 O), In at 2.22 Å (5 O)", "Bader_charge_e": -1.24, "spin": 0.55, "is_the_defect's_own_atom": true}, {"atom": "O", "its_metals_(and_how_many_O_each_has)": "Zn at 1.98 Å (5 O), Zn at 2.06 Å (4 O), In at 2.13 Å (5 O), In at 2.21 Å (5 O)", "Bader_charge_e": -1.24, "spin": 0.12, "from_the_first_Å": 2.74, "is_the_defect's_own_atom": false}], "from_the_chosen_site_Å": 0.13, "film's_change": {"furthest_move": "O by 1.18 Å", "move_over_0.5_Å": "2 O and 1 Zn", "bonds_broken": "1 In–O and 3 Zn–O", "bonds_made": "2 In–O and 1 Zn–O"}, "atoms_within_3.5_Å_xyz": "N 0.00 0.00 0.00; Zn 1.59 0.71 -0.76; Zn -0.07 -1.98 -0.46; Zn 1.06 -0.64 1.65; In -1.21 1.53 1.06; O -0.53 0.18 2.68; Zn -2.72 -0.44 -0.82; O 2.74 -1.33 0.47; O 1.34 -1.85 -2.09; O -2.07 -2.24 -0.66; O 0.64 -2.51 1.80; O -3.02 0.28 0.99; O 1.22 2.19 -2.03; O -1.48 2.89 -0.59; O -2.26 0.61 -2.37; In -0.79 2.07 -2.53; O 0.45 2.88 1.70", "formation_energy_eV": {"r²SCAN": 4.57, "HSE06": 4.81, "DD-PBE0": 4.81, "HISS": 5.0, "HSE06, relaxed": 4.79}}, {"charge": "−1", "starting_structures": "25", "it_is": "a nitride ion", "its_anions": [{"atom": "N", "its_metals_(and_how_many_O_each_has)": "Zn at 1.88 Å (2 O), Zn at 1.99 Å (3 O), Zn at 2.01 Å (4 O), In at 2.17 Å (5 O)", "Bader_charge_e": -1.53}], "from_the_chosen_site_Å": 0.11, "film's_change": {"furthest_move": "O by 1.18 Å", "move_over_0.5_Å": "2 O and 1 Zn", "bonds_broken": "1 In–O and 3 Zn–O", "bonds_made": "2 In–O and 1 Zn–O"}, "atoms_within_3.5_Å_xyz": "N 0.00 0.00 0.00; Zn 1.62 0.63 -0.70; Zn -0.09 -1.93 -0.49; Zn 0.93 -0.66 1.66; In -1.18 1.43 1.13; Zn -2.74 -0.50 -0.73; O -0.64 0.16 2.86; In -0.70 1.76 -2.36; O 1.35 -1.93 -2.06; O 2.76 -1.43 0.50; O -2.10 -2.31 -0.59; O 1.28 2.15 -2.01; O -1.49 2.82 -0.56; O -3.06 0.22 1.07; O 0.70 -2.56 2.00; O -2.35 0.50 -2.32; O 0.42 2.85 1.78", "its_own_atoms'_wavenumbers_cm⁻¹": [623, 547, 405], "highest_filled_Kohn–Sham_level,_where_it's_over_the_valence_edge_and_lies_at_the_defect,_from_the_conduction_edge_eV": {"r²SCAN": -0.34, "HSE06": -1.24, "DD-PBE0": -1.9, "HISS": -1.99, "HSE06, relaxed": -1.31}, "formation_energy_eV": {"r²SCAN": 4.3, "HSE06": 4.13, "DD-PBE0": 3.85, "HISS": 3.93, "HSE06, relaxed": 4.1}, "of_which_the_images'_correction_in_r²SCAN_eV": 0.07, "to_add_for_a_free_energy_eV": {"against": "1 bar of N₂ and 0.2 bar of O₂"}}], "between_the_charges'_forms_in_r²SCAN_Å": {"+1 and 0": 2.1, "+1 and −1": 2.1, "0 and −1": 0.1}, "levels_from_the_conduction_edge_eV": {"(+1/−1)": {"r²SCAN": -0.44, "HSE06": -0.57, "DD-PBE0": -0.86, "HISS": -0.93, "HSE06, relaxed": -0.59}, "(+1/0)": {"r²SCAN": -0.6, "HSE06": -0.47, "DD-PBE0": -0.76, "HISS": -0.8, "HSE06, relaxed": -0.5}, "(0/−1)": {"r²SCAN": -0.28, "HSE06": -0.67, "DD-PBE0": -0.97, "HISS": -1.07, "HSE06, relaxed": -0.69}}, "those_levels_over_the_valence_edge_eV": {"(+1/−1)": {"r²SCAN": 0.39, "HSE06": 1.3, "DD-PBE0": 1.67, "HISS": 1.83, "HSE06, relaxed": 1.35}, "(+1/0)": {"r²SCAN": 0.23, "HSE06": 1.4, "DD-PBE0": 1.77, "HISS": 1.96, "HSE06, relaxed": 1.44}, "(0/−1)": {"r²SCAN": 0.56, "HSE06": 1.2, "DD-PBE0": 1.57, "HISS": 1.69, "HSE06, relaxed": 1.25}}, "correlation_energy_U,_the_second_electron's_level_less_the_first's_eV": {"r²SCAN": 0.33, "HSE06": -0.21, "DD-PBE0": -0.21, "HISS": -0.27, "HSE06, relaxed": -0.19}, "stablest_of_these_charges_at_the_conduction_edge,_before_any_hop": {"r²SCAN": "−1", "HSE06": "−1", "DD-PBE0": "−1", "HISS": "−1", "HSE06, relaxed": "−1"}, "those_methods_agree_on_it": true, "formation_energy_of_this_site's_bare_vacancy,_before_any_settling_elsewhere,_by_charge_eV": {"+2": {"r²SCAN": 2.68, "HSE06": 2.8, "DD-PBE0": 3.4, "HISS": 3.85, "HSE06, relaxed": 2.85}, "0": {"r²SCAN": 3.88, "HSE06": 3.74, "DD-PBE0": 3.75, "HISS": 4.21, "HSE06, relaxed": 3.73}}, "energy_of_filling_it_from_½N₂,_with_electrons_at_the_conduction_edge_eV": {"from charge 0 to −1": {"r²SCAN": 0.41, "HSE06": 0.39, "DD-PBE0": 0.1, "HISS": -0.28, "HSE06, relaxed": 0.37}, "from charge +2 to −1": {"r²SCAN": 1.62, "HSE06": 1.33, "DD-PBE0": 0.44, "HISS": 0.08, "HSE06, relaxed": 1.25}}, "note_on_the_runs": "A run of rough relaxations has up to four, with the time of all and the steps of the longest.", "run_times": ["rough r²SCAN relaxations of a search, in our DFT code, 33 runs (162 atoms): 84 to 1,235 s each on 4 vCPUs (AMD EPYC, Intel Xeon).", "relaxations with a learned potential, and not DFT, 2 runs (162 atoms): 6 to 9 s each on one shared H100.", "r²SCAN relaxation and single point, in our DFT code, 6 runs (162 atoms): 152 to 385 s each on 8 vCPUs (AMD EPYC, AMD EPYC 9755).", "single points in HSE06, DD-PBE0, HISS, with the search for lower states, in our DFT code, 3 runs (162 atoms): 38 to 124 s each on one H100.", "HSE06 relaxation and single point, in our DFT code, 3 runs (162 atoms): 24 to 43 s each on one H100.", "r²SCAN force constants by finite differences, in our DFT code, 3 runs (162 atoms): 324 to 556 s each on 8 vCPUs (AMD EPYC, AMD EPYC 9755).", "the molecule N₂ in each method, with its modes, in our DFT code (2 atoms): 198 s on 8 vCPUs (Intel Xeon).", "the molecule O₂ in each method, in our DFT code (2 atoms): 44 s on one H200.", "rough r²SCAN relaxations of a search, in our DFT code (162 atoms): 57 s on 8 vCPUs (AMD EPYC).", "single points in HSE06, DD-PBE0, HISS, with the search for lower states, in our DFT code (162 atoms): 51 s on one H200.", "HSE06 relaxation and single point, in our DFT code (162 atoms): 19 s on one H200.", "single points in r²SCAN, HSE06, DD-PBE0, HISS, with the search for lower states, in our DFT code (162 atoms): 109 s on one H200.", "single points in HSE06, with the search for lower states, in our DFT code (162 atoms): 41 s on one H200."]}